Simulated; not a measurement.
{"formula": "LiCeCuS3", "space_group": "P2_1/m", "property": "band gap", "method": {"name": "HSE06, without phonons or spin–orbit coupling, but for the values that name the coupling", "program": "dft", "known_error": "In our three tests on gaps that end in an empty f level, HSE06 without spin–orbit coupling lay 0 to 1.1 eV above the measured optical gap."}, "notes": ["HSE06's band edges were sought on its k-mesh, at points where the ground state's bands lie at or near their edges, and where its own levels pointed to a narrower gap. So a place that symmetry doesn't fix is usually taken from those bands, and is only rough.", "Coordinates of k are in the reciprocal axes of the conventional cell.", "The remaining notes are on the crystal's structure and ground state.", "r²SCAN leaves the 4f electron of trivalent Ce at the Fermi level, which can make an insulator a metal. A partly filled 4f shell has several states in r²SCAN, and a calculation can end in one that is up to 0.1 eV per atom above the lowest."], "caution": "The crystal's structure or ground state is in some doubt; see the notes after the results.", "values": {"band_gap_eV": 1.1, "gap_type": "indirect", "valence_top_at": "Γ", "conduction_bottom_at": "near k = (0, 0.17, 0.33)", "least_direct_gap_eV": 1.18, "least_direct_gap_at": "Γ", "band_gap_with_spin_orbit_eV": 1.01}, "structure": {"cell": {"a": 7.559, "b": 3.766, "c": 8.274, "beta": 103.22}, "sites": [["Li", "2e", 0.1513, 0.25, 0.1476], ["Ce", "2e", 0.6913, 0.25, 0.2321], ["Cu", "2e", 0.5958, 0.25, 0.5918], ["S", "2e", 0.081, 0.25, 0.8373], ["S", "2e", 0.2697, 0.25, 0.4935], ["S", "2e", 0.5892, 0.25, 0.8647]], "relaxed_in": "r²SCAN", "starting_structure": "a calculated one from the Alexandria database"}, "ground_state": {"method": "r²SCAN", "program": "dft", "energy_above_hull_meV_per_atom": 33, "band_gap_eV": 0.4, "magnetic_order": "none"}, "notes_on_the_results": {"notes": ["The gap with spin–orbit coupling is HSE06's, less the 0.09 eV that the coupling takes from the gap in r²SCAN on this structure.", "The remaining notes are on the crystal's structure and ground state.", "Its Ce comes out tetravalent, with no moment, which is doubtful in a compound without N, O, F or Cl: in our tests Ce was trivalent in all 30 such compounds that had a gap and a measured structure, though most of their formulas ask for that. So the real crystal, if it exists, may have moments on Ce, and then a narrower gap or none, whatever the method's usual error."]}, "run_times": {"this_property": ["HSE06 single point with band energies (12 atoms, 72 k-points, bands at 4 k-points): 2.0 min on 16 vCPUs (Intel Xeon).", "r²SCAN+SOC single point with band energies (12 atoms, 72 k-points, with a search for the band edges over many further k-points): 8 s on 16 vCPUs (AMD EPYC).", "Together these used 35 vCPU-minutes.", "Of these, the runs added for a study of the band edges with spin–orbit coupling (methods run: r²SCAN+SOC) used 2.1 vCPU-minutes.", "A calculation may also rest on runs that weren't added for it."]}}